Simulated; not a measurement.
{"formula": "SrTiN2", "space_group": "P4/nmm", "property": "point defect", "of": {"defect": "Eu on Sr's site"}, "method": {"name": "HSE06 supercell at one k-point, with the atoms held where r²SCAN left them after a search in PBEsol, and corrected for its size", "program": "VASP 6.6.1, with our DFT code for the band gap and the permittivities, and pydefect 0.10.1 for the correction", "known_error": "Levels of a 4f shell weren't checked against measurement, but in r²SCAN Eu's lay 1.1 and 2.9 eV nearer the valence band, in two crystals, than an empirical model of spectra puts them."}, "notes": ["Charges from +3 to −1 were calculated, in a supercell of 64 atoms whose images lie 10.9 Å apart. There, at one mean-value k-point, away from Γ, VASP relaxed 19 defect structures with PBEsol, and then, with r²SCAN, the best at each charge that the defect held. A relaxation stops, often at its first step in the second functional, once it is predicted to gain under 4 meV more in the first or 8 meV in the second, and that gain is counted. One that runs out of steps may have up to 50 meV left. The size correction (after Kumagai and Oba) uses a static permittivity of 19 to 28 by axis.", "VASP then ran HSE06 on four of the defect's structures and on the perfect cell, with the atoms held. Those are the states that were stable in r²SCAN or might become so, with any other spin that lay lowest in PBEsol but that neither of the two could hold, and the hybrid hasn't tested any other charge. The valence-band top is the perfect cell's highest level, moved by r²SCAN's step from its k-point to the true top, and the gap of 2.0 eV is HSE06's by our DFT code.", "Each charge's spin was set by Hund's rule.", "The remaining notes are on the crystal's structure and ground state.", "The gap in r²SCAN is typically 20 to 30% too narrow, by our tests."], "caution": "Some of these results are doubtful; see the notes after them.", "structure": {"origin_choice": 2, "cell": {"a": 3.879, "c": 7.706}, "sites": [["Sr", "2c", 0.25, 0.25, 0.3382], ["Ti", "2c", 0.25, 0.25, 0.9133], ["N", "2a", 0.75, 0.25, 0], ["N", "2c", 0.25, 0.25, 0.6765]], "relaxed_in": "r²SCAN", "starting_structure": "a calculated one from the Materials Project"}, "values": {"stable_charges": null, "transition_levels": null}, "ground_state": {"method": "r²SCAN", "program": "our DFT code", "energy_above_hull_meV_per_atom": 0, "magnetic_order": "none"}, "notes_on_the_results": {"notes": ["Its levels in HSE06 aren't settled, since not every run finished soundly.", "Counting from the valence-band top, the study from r²SCAN's energies, in the same gap, has (+1/0) at 1.21 eV.", "These further numbers aren't settled. By HSE06's own states, at +3, +1 and 0, (+1/0) lies 0.90 eV below the conduction-band bottom."]}, "run_times": {"this_property": ["Our DFT code, r²SCAN single point (8 atoms, 72 k-points): 4 s on 4 vCPUs (AMD EPYC).", "Our DFT code, HSE06 single point with band energies (8 atoms, 128 k-points, bands at 4 k-points): 36 s on 16 vCPUs (Intel Xeon).", "Our DFT code, r²SCAN single point with band energies (8 atoms, 216 k-points, bands at 4 k-points): 6 s on 4 vCPUs (Intel Xeon 6975P-C).", "Our DFT code, r²SCAN DFPT Γ-point phonons, permittivity and Born charges with their ground state (8 atoms, 192 k-points, further k-points of its own for the field's response): 53 s on 4 vCPUs (Intel Xeon 6975P-C).", "pydefect, finite-size charge corrections, 24 runs: 2 to 4 s each on 4 vCPUs, summing to 57 s.", "Its runs, timed or not, include those on the perfect crystal, and the semilocal search for the defect's structures."]}}